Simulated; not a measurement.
{"formula": "CrB", "space_group": "I4_1/amd", "property": "dilute substitutional solute", "of": {"solute": "Cu"}, "method": {"name": "r²SCAN supercell, relaxed in a fixed cell and corrected for its strain", "program": "dft", "known_error": "In pure non-magnetic metals, plain r²SCAN missed 22 measured heats of solution by 0.13 eV on average and up to 0.5, 32 changes of volume by 0.6 Å³ and up to 3.8, with transition metals' the worst, and 18 bindings with a vacancy by 0.07 eV and up to 0.2, and all three heats at saturation were 0.3 to 0.7 eV too high; no compound was checked; no magnet was checked in this functional."}, "notes": ["Those differ slightly, which adds to the error of any difference between the runs, and can by itself fail a check.", "One atom of Cu took the place of one of Cr or B in an antiferromagnetic supercell of 96 atoms that repeats every 9.2 Å, and the atoms were relaxed in the fixed cell. Each of two unlike sites was calculated."], "caution": "Some of these results are doubtful; see the notes after them.", "structure": {"origin_choice": 2, "cell": {"a": 2.907, "c": 15.594}, "sites": [["Cr", "8e", 0, 0.25, 0.0724], ["B", "8e", 0, 0.25, 0.2174]], "relaxed_in": "r²SCAN", "starting_structure": "a calculated one from the Materials Project"}, "values": {"heat_of_solution_from_its_element_eV": null, "heat_of_solution_at_saturation_eV": null, "change_of_volume_Å3_per_solute_atom": null}, "ground_state": {"method": "r²SCAN", "program": "dft", "energy_above_hull_meV_per_atom": 0, "magnetic_order": "antiferromagnetic", "kind_of_order_is_decided_in_this_method": false}, "notes_on_the_results": {"notes": ["With the Cu on Cr, a check fails. It changes the moments of atoms over 5.1 Å away by up to 0.6 μB, so the supercell has left the crystal's magnetic state. So the numbers below are only as calculated, and none counts as a value.", "Its heat of solution on Cr is 1.26 eV, counted from fcc Cu (space group Fm-3m). That is for the growth of the host that favours the solute most, with a chemical potential, counted from the element at 0 K, of −0.64 eV for Cr, in equilibrium with solid CrB₂ from the Materials Project. The heat would be 3.06 eV on B, in the growth that favours each. So those differences needn't be site preferences. The Cu prefers the site of Cr to that of B by 2.45 eV where the host is grown poorest in Cr, and the site of Cr to that of B by 1.16 eV where it is poorest in B. None of the compounds of Cu that were calculated would form first in that growth, so the heat at saturation is the same. The higher the heat at saturation, the less dissolves.", "With the Cu on Cr, relaxing moves the nearest atoms: 7 B by 0.01 Å outwards. The Cu ends 0.05 Å off the site, and as nearest neighbours has 7 B at 2.17 to 2.23 Å. By the cell's stress and the host's bulk modulus, each atom of Cu would swell the crystal by 2.0 Å³, or 24% of a mean atom's volume. The Cu itself has next to no moment. The cell has a net moment of 1.75 μB.", "On B the Cu would change the volume by +8.0 Å³, and has 2 B at 1.94 Å and 5 Cr at 2.27 Å.", "No site between the atoms was calculated. Each cell was relaxed again after the Cu had been pushed 0.3 Å off its place, so that no symmetry could hold it. That gained no more than 0.02 eV. A lower form may still have been missed. Zero-point motion and the entropy of vibrations are left out.", "The remaining notes are on the crystal's structure and ground state.", "The magnetic order is undecided, since the lowest states are too close to rank with confidence. DFT often gives a metal weak moments that the real one lacks, so this one's may not be real."]}, "run_times": {"this_property": ["Choice of a supercell: 3 s on 16 vCPUs (AMD EPYC).", "r²SCAN single point, 7 runs (spin-polarised): from 2.1 min (16 atoms, 1,260 k-points) to 7.9 min (96 atoms, 3×3×3 k-mesh) on 16 vCPUs (AMD EPYC), summing to 34 min.", "r²SCAN single point, 2 runs (96 atoms, 210 k-points, spin-polarised): 28 to 43 min each on 32 vCPUs.", "r²SCAN relaxation in a fixed cell (96 atoms, 3×3×3 k-mesh, spin-polarised, 6 steps): 2.4 h on 16 vCPUs (AMD EPYC).", "r²SCAN relaxation in a fixed cell, 5 runs (96 atoms, 3×3×3 k-mesh, spin-polarised): from 5.2 min (4 steps) to 12 min (5 steps) on 16 vCPUs (AMD EPYC), summing to 47 min.", "Together these used 97 vCPU-hours.", "Its runs, timed or not, include those on the perfect crystal, but not any shared ones behind its elements' energies and its competing phases."]}}